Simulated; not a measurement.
{"material": "amorphous SiO₂/largely crystalline HfO₂ with an oxide layer of 75% Sm and 25% Ta", "family": "dipole layers between amorphous silica and largely crystalline hafnia", "design": {"dopant": "Sm", "codopant": "Ta", "share": 25}, "added_cations_1e14_per_cm2": {"Sm": 5.44, "Ta": 1.81}, "method": "Learned potentials made this structure. NEP89 quenched the two films, and PET-MAD relaxed them, and then, with every mass set to 25 u, melted the middle of the stack at 5000 K, held it at 3200 K for 4.5 ps, cooled it to 1400 K in 9 ps and then to 100 K, and relaxed it. r²SCAN in our DFT code at 500 eV (PAW, Γ point, dipole correction) then relaxed it for up to 12 steps, towards 0.12 eV/Å. Atoms tagged 0 stayed where the potentials put them, and those tagged 2 moved as one body. The undoped stacks' and crystalline oxides' values were calculated beforehand in our DFT code, with the same PAW files. A threshold shift is the vacuum step of a blank, which is the same stack with a layer of HfO₂, less this stack's. The learned potential is poor for open 4f shells, so it melted Y in place of Sm, and only the DFT relaxation tells the two apart. There Sm is trivalent, with its 4f electrons held in the core, so their levels are left out of the gap.", "check_against_measurements": "This method missed its check: for six elements, differences between mean shifts were 0.32 V off, where 0.25 was allowed and predicting no change gives 0.44. That supports a large change's direction, and not its size. The other quantities are unchecked. No measured shift was compared for Sm.", "limits": "There is no silicon channel, gate metal or fixed charge, and the layer was put at the interface by hand. The potentials have no explicit long-range electrostatics. PET-MAD's energies favour large dipoles more than r²SCAN's do, so it probably exaggerates differences between layers. The slab's free faces can set its gap. The melt's height is fixed by an assumed volume for each oxide, which the added thickness mostly repeats.", "note": "This is one small glass. Its step scatters from glass to glass by 0.6 to 1.2 V, depending on the layer, so only the mean of many is a prediction. A state's shares are as our DFT code divides it among the atoms, and another division would give other shares.", "caution": "Some of these results are doubtful; see the notes after them.", "zero_of_the_shifts": "The blank only adds HfO₂ to HfO₂, which should shift nothing, yet its vacuum step lies 0.26 ± 0.05 V from that of the stack with no layer, for an unknown cause. So the zero of these shifts is unsure by about that much, and those from the blank were mostly more negative than the measured ones.", "threshold_shift_of_all_cells_V": {"mean": -0.351, "standard_error": 0.07, "cells": 128, "mean_from_the_stack_with_no_layer": -0.087}, "r2SCAN": {"vacuum_step_hafnia_less_silica_eV": -1.414, "slab_gap_eV": 4.065, "highest_filled_state_shares": {"O": 0.93, "Si": 0.0, "Hf": 0.04, "Sm": 0.02, "Ta": 0.0}, "lowest_empty_state_shares": {"O": 0.4, "Si": 0.0, "Hf": 0.55, "Sm": 0.0, "Ta": 0.05}, "threshold_shift_V": -0.179, "largest_force_left_eV_per_angstrom": 0.303, "dopants": {"Sm": {"effective_coordination_number": 5.29, "oxygen_bond_angstrom": 2.333, "share_of_its_oxygens_on_Si": 0.23, "share_of_its_oxygens_on_Hf": 0.73}, "Ta": {"effective_coordination_number": 5.3, "oxygen_bond_angstrom": 1.962, "share_of_its_oxygens_on_Si": 0.0, "share_of_its_oxygens_on_Hf": 0.8}}, "Si_O_Si_bridges": 46, "oxygens_on_one_Si": 5, "O_O_bonds": 0}, "structure_from_the_learned_potentials": {"cell_angstrom": [10.5, 10.5, 30.0], "elements": "O O O Si O O Si O O Si Si Si O O Si Si O Si O Si O Si Si Si O O Si O Si O O O Si Si O O Si O O Si O O Si O O O O O O O O O O Si O Si Si O O Si O O O O O O O O Si O O O O O O O Hf Hf Hf Hf Hf Hf O Hf O Hf O O O O Hf O Hf O O O Hf O O Hf O O O O O O Hf Hf O O O O Hf Hf O O O O O O O O O O Hf O O O O O Hf Hf Hf Hf O Hf O Hf O O O O O Hf O O O O O O O Sm O Ta O Sm O O Ta O O O Sm Sm Sm Sm", "tags": "1001000010000011101111011111001000101000010000101111001100011000011101012112222121111112122211222211221111112121212121112122212122112222121212211111111111111111111111", "positions_angstrom": [[1.398, 10.092, 13.412], [1.394, 6.51, 7.75], [8.62, 4.161, 5.493], [0.468, 6.33, 11.277], [8.257, 10.079, 9.032], [5.277, 7.773, 5.964], [3.845, 8.242, 6.532], [9.301, 0.424, 6.931], [4.945, 8.384, 10.452], [4.896, 7.31, 9.243], [1.675, 0.043, 9.118], [8.517, 4.153, 8.621], [9.757, 8.275, 7.664], [2.667, 0.768, 8.081], [8.079, 10.005, 10.646], [6.841, 2.119, 11.572], [5.394, 2.168, 12.427], [6.628, 7.547, 6.818], [4.308, 5.931, 9.894], [2.439, 0.082, 12.268], [3.944, 2.108, 10.175], [7.362, 7.664, 12.427], [4.367, 3.67, 6.535], [4.527, 8.281, 12.025], [9.311, 10.435, 11.695], [7.348, 6.069, 12.105], [8.3, 4.913, 11.493], [0.635, 7.375, 12.464], [2.022, 5.938, 6.367], [6.277, 7.185, 8.385], [7.771, 8.463, 11.062], [3.202, 4.806, 6.401], [3.911, 0.792, 7.071], [8.727, 9.536, 7.582], [6.384, 2.73, 10.02], [3.847, 7.892, 8.136], [9.16, 0.971, 13.034], [3.892, 2.138, 6.113], [4.679, 3.568, 8.125], [0.535, 7.675, 8.47], [0.061, 2.708, 6.661], [7.592, 1.434, 13.079], [7.195, 4.681, 6.163], [7.486, 8.92, 6.75], [1.434, 8.998, 8.714], [0.747, 5.16, 5.651], [9.875, 3.778, 15.762], [3.81, 9.864, 6.29], [0.022, 7.053, 9.898], [6.911, 0.559, 10.948], [5.892, 8.19, 12.891], [2.872, 1.659, 12.544], [7.202, 4.192, 7.701], [10.064, 4.243, 6.312], [8.393, 7.961, 13.605], [3.435, 5.617, 11.243], [5.148, 2.332, 9.053], [7.341, 6.294, 6.102], [0.371, 0.977, 8.917], [3.969, 2.563, 11.725], [2.009, 10.484, 10.711], [2.702, 7.331, 5.778], [9.688, 4.899, 7.764], [8.979, 2.593, 8.737], [5.714, 4.137, 5.685], [1.835, 5.504, 10.994], [3.819, 4.17, 11.849], [8.3, 5.053, 9.904], [9.943, 1.676, 7.786], [3.693, 6.897, 12.222], [5.21, 1.019, 8.066], [3.789, 9.651, 12.487], [10.035, 0.862, 24.507], [9.965, 7.228, 20.327], [3.301, 0.064, 17.091], [1.286, 3.255, 22.491], [3.039, 4.672, 22.973], [1.286, 2.01, 24.079], [8.292, 7.254, 24.082], [10.42, 2.503, 17.109], [6.538, 4.673, 22.972], [10.159, 0.251, 19.173], [2.958, 1.856, 20.673], [8.242, 8.419, 20.323], [10.11, 4.359, 20.844], [3.096, 0.41, 19.125], [0.53, 3.855, 18.487], [8.297, 8.504, 22.5], [3.192, 4.504, 17.606], [1.288, 5.783, 22.692], [10.039, 9.918, 22.985], [1.29, 8.504, 22.499], [1.207, 2.985, 20.3], [10.031, 9.626, 20.88], [10.042, 8.551, 24.462], [3.037, 8.553, 24.455], [8.287, 2.007, 24.077], [3.036, 3.305, 24.448], [8.061, 6.894, 17.994], [8.49, 2.996, 20.347], [10.036, 3.303, 24.453], [4.787, 0.534, 22.689], [1.325, 9.476, 18.911], [6.397, 4.518, 17.233], [6.591, 9.604, 20.926], [7.917, 4.751, 19.482], [4.957, 8.383, 20.421], [3.205, 3.213, 16.036], [4.789, 5.787, 22.684], [1.323, 1.535, 18.747], [6.535, 3.304, 24.443], [2.822, 4.431, 20.539], [3.036, 9.921, 22.982], [4.419, 8.822, 16.882], [3.042, 6.11, 24.501], [6.566, 2.497, 20.364], [8.29, 0.531, 22.693], [4.685, 9.526, 18.848], [4.536, 1.94, 18.643], [10.085, 1.737, 20.643], [3.037, 0.864, 24.504], [6.582, 7.139, 20.21], [1.285, 0.532, 22.694], [4.785, 3.26, 22.489], [6.537, 9.922, 22.981], [8.528, 9.577, 18.694], [6.539, 6.11, 24.5], [5.984, 9.361, 15.818], [8.293, 3.255, 22.491], [8.29, 5.784, 22.689], [10.244, 8.727, 13.637], [4.629, 2.994, 20.347], [4.786, 2.01, 24.073], [4.79, 7.257, 24.079], [10.038, 6.108, 24.505], [10.039, 4.67, 22.977], [10.19, 0.39, 17.036], [1.289, 7.255, 24.084], [4.926, 2.28, 15.693], [6.54, 8.552, 24.453], [3.05, 9.647, 20.853], [4.788, 8.509, 22.497], [6.535, 0.864, 24.502], [1.383, 8.116, 20.374], [8.742, 2.147, 18.457], [1.57, 6.54, 18.872], [2.947, 8.397, 15.765], [4.748, 6.915, 18.158], [2.549, 4.21, 14.568], [1.573, 2.053, 15.919], [3.3, 7.13, 20.514], [6.48, 2.349, 17.537], [5.114, 4.867, 19.691], [3.312, 5.72, 19.032], [9.287, 10.471, 14.298], [1.558, 10.086, 15.884], [10.247, 2.115, 12.992], [7.412, 1.064, 16.115], [6.596, 5.818, 18.522], [7.808, 3.457, 11.895], [10.422, 8.512, 15.532], [9.896, 5.184, 11.92], [8.451, 9.635, 16.368], [0.53, 3.781, 13.989], [9.909, 5.714, 18.828], [5.98, 0.778, 14.565]]}, "structure_after_r2SCAN": {"cell_angstrom": [10.5, 10.5, 30.0], "elements": "O O O Si O O Si O O Si Si Si O O Si Si O Si O Si O Si Si Si O O Si O Si O O O Si Si O O Si O O Si O O Si O O O O O O O O O O Si O Si Si O O Si O O O O O O O O Si O O O O O O O Hf Hf Hf Hf Hf Hf O Hf O Hf O O O O Hf O Hf O O O Hf O O Hf O O O O O O Hf Hf O O O O Hf Hf O O O O O O O O O O Hf O O O O O Hf Hf Hf Hf O Hf O Hf O O O O O Hf O O O O O O O Sm O Ta O Sm O O Ta O O O Sm Sm Sm Sm", "tags": "1001000010000011101111011111001000101000010000101111001100011000011101012112222121111112122211222211221111112121212121112122212122112222121212211111111111111111111111", "positions_angstrom": [[1.461, 10.13, 13.347], [1.394, 6.51, 7.75], [8.62, 4.161, 5.493], [0.487, 6.422, 11.297], [8.257, 10.079, 9.032], [5.277, 7.773, 5.964], [3.845, 8.242, 6.532], [9.301, 0.424, 6.931], [5.043, 8.376, 10.448], [4.896, 7.31, 9.243], [1.675, 0.043, 9.118], [8.517, 4.153, 8.621], [9.757, 8.275, 7.664], [2.667, 0.768, 8.081], [8.138, 10.108, 10.643], [6.911, 2.17, 11.51], [5.46, 2.285, 12.344], [6.628, 7.547, 6.818], [4.274, 5.95, 9.892], [2.53, 0.086, 12.228], [3.95, 2.097, 10.159], [7.494, 7.756, 12.494], [4.367, 3.67, 6.535], [4.654, 8.308, 12.029], [9.399, 10.714, 11.524], [7.41, 6.174, 12.101], [8.3, 5.004, 11.449], [0.671, 7.406, 12.534], [2.022, 5.938, 6.367], [6.277, 7.185, 8.385], [7.933, 8.584, 11.162], [3.202, 4.806, 6.401], [3.911, 0.792, 7.071], [8.727, 9.536, 7.582], [6.408, 2.758, 9.969], [3.847, 7.892, 8.136], [9.28, 1.1, 12.942], [3.892, 2.138, 6.113], [4.679, 3.568, 8.125], [0.535, 7.675, 8.47], [0.061, 2.708, 6.661], [7.689, 1.514, 13.007], [7.195, 4.681, 6.163], [7.486, 8.92, 6.75], [1.434, 8.998, 8.714], [0.747, 5.16, 5.651], [10.17, 4.687, 15.548], [3.81, 9.864, 6.29], [0.047, 7.107, 9.918], [6.908, 0.599, 10.925], [6.004, 8.248, 12.912], [2.971, 1.663, 12.554], [7.202, 4.192, 7.701], [10.064, 4.243, 6.312], [8.562, 7.981, 13.665], [3.464, 5.666, 11.284], [5.148, 2.332, 9.053], [7.341, 6.294, 6.102], [0.371, 0.977, 8.917], [4.006, 2.592, 11.682], [2.058, 10.508, 10.691], [2.702, 7.331, 5.778], [9.688, 4.899, 7.764], [8.979, 2.593, 8.737], [5.714, 4.137, 5.685], [1.848, 5.56, 11.102], [3.808, 4.179, 11.809], [8.28, 5.113, 9.86], [9.943, 1.676, 7.786], [3.805, 6.934, 12.238], [5.21, 1.019, 8.066], [3.871, 9.67, 12.428], [10.403, 1.671, 24.127], [10.264, 8.07, 19.528], [3.676, 0.837, 16.606], [1.654, 4.064, 22.111], [3.406, 5.481, 22.592], [1.654, 2.819, 23.699], [8.66, 8.063, 23.702], [10.713, 3.331, 16.844], [6.906, 5.482, 22.592], [10.429, 1.108, 18.836], [3.294, 2.701, 20.274], [8.597, 9.182, 20.005], [10.483, 5.203, 20.572], [3.434, 1.264, 18.753], [0.732, 4.76, 18.171], [8.665, 9.313, 22.12], [3.43, 5.305, 17.317], [1.656, 6.592, 22.312], [10.407, 10.728, 22.605], [1.657, 9.313, 22.119], [1.543, 3.863, 19.939], [10.47, 10.384, 20.502], [10.41, 9.36, 24.082], [3.405, 9.362, 24.075], [8.655, 2.816, 23.697], [3.404, 4.114, 24.067], [8.14, 7.953, 17.326], [8.937, 4.029, 19.897], [10.404, 4.112, 24.072], [5.155, 1.343, 22.308], [1.66, 10.343, 18.446], [6.627, 5.514, 16.685], [6.899, 10.397, 20.559], [8.436, 5.673, 18.729], [5.299, 9.185, 20.047], [3.442, 4.019, 15.762], [5.157, 6.596, 22.304], [1.65, 2.415, 18.346], [6.903, 4.113, 24.063], [3.211, 5.271, 20.208], [3.403, 10.73, 22.601], [4.602, 9.449, 16.626], [3.41, 6.919, 24.12], [6.976, 3.592, 19.991], [8.657, 1.34, 22.313], [4.974, 10.337, 18.485], [4.914, 2.723, 18.324], [10.423, 2.608, 20.266], [3.405, 1.673, 24.123], [6.952, 7.943, 19.798], [1.653, 1.341, 22.314], [5.153, 4.069, 22.109], [6.905, 10.731, 22.601], [8.771, 10.465, 18.507], [6.907, 6.92, 24.12], [6.18, 9.801, 15.55], [8.661, 4.064, 22.111], [8.658, 6.593, 22.308], [10.409, 8.728, 13.839], [4.994, 3.852, 19.988], [5.154, 2.819, 23.693], [5.158, 8.066, 23.699], [10.406, 6.918, 24.125], [10.407, 5.479, 22.597], [10.376, 1.178, 16.739], [1.657, 8.065, 23.703], [5.184, 3.204, 15.425], [6.908, 9.362, 24.072], [3.368, 10.492, 20.451], [5.156, 9.318, 22.116], [6.903, 1.673, 24.121], [1.676, 8.965, 19.928], [9.081, 2.938, 18.131], [1.976, 7.468, 18.388], [3.063, 8.948, 15.665], [5.042, 7.748, 17.874], [2.8, 4.952, 14.272], [1.786, 2.84, 15.563], [3.604, 7.957, 20.181], [6.831, 3.293, 17.192], [5.482, 5.681, 19.22], [3.638, 6.557, 18.712], [9.457, 10.514, 14.159], [1.709, 10.722, 15.739], [10.331, 2.281, 13.074], [7.491, 1.649, 15.947], [6.947, 6.676, 18.042], [7.822, 3.544, 11.838], [10.575, 8.607, 15.769], [9.897, 5.277, 11.843], [8.452, 10.117, 16.259], [0.795, 4.184, 13.701], [10.354, 6.871, 17.583], [5.905, 1.313, 14.518]]}, "notes_on_the_results": {"known_limit": "Where our DFT code holds a lanthanide's 4f shell in the core, it uses pslibrary's PAW files with an added f projector. That projector was set by agreement with VASP, so a repeat in VASP isn't wholly independent. "}, "run_times": ["melt and quench of 2 cells with the learned potential PET-MAD, 64 runs (166 atoms): 3,091 to 5,809 s each on 4 vCPUs (AMD EPYC, Intel Xeon).", "r²SCAN relaxation in our DFT code, 128 runs (166 atoms): 147 to 1,119 s each on 16 vCPUs (AMD EPYC, Intel Xeon).", "HSE06 single point in our DFT code, 4 runs (166 atoms): 480 to 665 s each on 16 vCPUs (AMD EPYC)."]}